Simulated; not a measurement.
{"subject": "Diffusion of one Mn adatom on Al(111) under 1.5% of biaxial tension", "series": ["Adatoms on Al(111) under 1.5% of biaxial tension, in which the adatom changes", "Mn adatoms on Al(111), under strain, in which the biaxial strain changes"], "substrate": "The cell has Al₆₄ and one adatom, in 11.45 × 11.45 Å at 60°, and is 22.4 Å high. It was cut from the fcc crystal (a = 3.990 Å in r²SCAN+rVV10), with close-packed rows along x, and its lowest 32 atoms are held. The clean slab was relaxed in each semilocal method, also from one random shake, which found nothing lower by over 0.02 eV. No other reconstruction was tried, whatever the real face does.", "method": {"r²SCAN+rVV10": "Plane-wave PAW in the DFT code, with a cutoff of 510 eV (the middle of a smooth one), 3 × 3 k-points centred on Γ, Gaussian smearing of 0.15 eV extrapolated to zero, and a dipole correction. Spin is collinear, with a free moment. Each site and saddle is converged to 0.03 eV/Å on DFT's own forces, and each saddle's DFT curvature along its path is negative or nearly zero, unless a doubt says otherwise. Forces had an SCF tolerance of 1e-6 eV an atom, which is looser than the default. Each energy had the default, and the program's search for lower electronic states.", "PBEsol": "Converged in the same way at its own lattice constant (+0.6%), with a cutoff of 420 eV. Its points began at r²SCAN+rVV10's, and it had no search of its own for other sites or paths.", "RPBE": "Converged in the same way at its own lattice constant (+1.9%), with a cutoff of 420 eV. Its points began at r²SCAN+rVV10's, and it had no search of its own for other sites or paths.", "search": "The learned potential PET-OMat-S v1.0.0, corrected to this case's 15 r²SCAN+rVV10 points, proposed the structures. From 6 unlike places it found 2 sites and traced 2 paths between sites, and 4 exchanges with one surface atom, of which DFT followed the lowest if it came within about 0.6 eV of the hops. Every energy here is DFT's, but which sites a saddle joins, and the stability of each point in other directions, rest on that corrected potential. An exchange that DFT didn't follow can still end far below the adatom's lowest site.", "left_out": "The energies have no zero-point or thermal part, and no spin–orbit coupling. The cell is neutral, and the surface has no defects but those named."}, "known_errors": ["No measurement on a strained, capped, alloyed or partly covered metal was compared. Against 87 measured barriers on flat faces, mostly of metals, r²SCAN+rVV10's median error is 26% (0.08 eV), more often too high than too low, which misses our mark of 20%. Between cases that share an adatom or a substrate and differ by over 0.1 eV, it has the right order in 169 of 186 pairs, with a mean error of 47% of the mean difference. The measurements have errors too, and those of different laboratories sometimes differ severalfold. On the 67 that all three have, the median errors are 25% in r²SCAN+rVV10, 26% in PBEsol and 19% in RPBE.", "Against 26 measured adsorption energies of metal atoms, nearly all on metals, r²SCAN+rVV10's median error is 26% (0.53 eV; always guessing the measured median gives 15%), and it binds too strongly in 21. That misses our mark of 10%.", "A harder search from other starts, begun on another potential, was made for 24 random cases of this sort. It changed none of 31 barriers by over 0.03 eV, and 2 more had a value in only one of the searches. Rearranged structures are only met by chance, and it met one over 0.1 eV below the usual search's lowest in 1 of those cases. In one its lowest site was 1.6 eV (20%) higher.", "In 15 random cases on flat metals, two more layers with a finer k-mesh and more vacuum changed barriers by a mean of 0.01 eV (2% of their mean size) and at most 0.03 eV, and adsorption energies by a mean of 0.04 eV (1% or less of their mean size) and at most 0.14 eV. In 1 case the larger cell gave no barrier. In one more the two cells' lowest sites were unlike structures, 2.8 eV apart.", "In 11 random cases on flat metals, a wider cell changed barriers by a mean of 0.01 eV (3% of their mean size) and at most 0.07 eV, and adsorption energies by a mean of 0.04 eV (1% of their mean size) and at most 0.11 eV. In one more the two cells' lowest sites were unlike structures, 1.1 eV apart."], "meanings": "An adsorption energy is from the clean slab and the free atom, and is negative where the atom binds. A barrier for hopping is the highest saddle on the lowest route that was found from the adatom's lowest site to a copy of it, less that site's energy. A structure counts as rearranged, and not as a site, if an atom of the slab has left its place, or if the adatom lies over 2 Å below where it would touch the slab from above (by covalent radii).", "energies_eV": {"barrier for hopping, in the easiest direction": {"r²SCAN+rVV10": 0.044, "PBEsol": 0.05, "RPBE": 0.039}, "adsorption energy": {"r²SCAN+rVV10": -2.168, "PBEsol": -2.572, "RPBE": -1.933}}, "agreement_between_methods": ["The barrier for hopping spans 0.011 eV among these 3 methods, or 25% of their mean size.", "The adsorption energy spans 0.639 eV among these 3 methods, or 29% of their mean size.", "They agree on the sign of each energy that more than one of them gives."], "rates_per_second": {"about": "At 25, 100, 250 and 400 °C, for crossing one copy of that saddle from the site that its barrier counts from, by transition-state theory with no tunnelling or recrossing. Every method takes r²SCAN+rVV10's prefactors, which treat the adatom alone, on a held slab, as a quantum harmonic oscillator. The prefactors haven't been checked against measurements, and an error of 0.1 eV in a barrier changes a rate 49-fold at 25 °C and 5.6-fold at 400 °C.", "hopping, in the easiest direction": {"prefactor": "2.4e12, 2.3e12, 2.3e12, 2.3e12 (from vibrations of 2.8, 2.8 and 4.4 THz at the site, and 3.3 and 4.5 THz across the saddle)", "note": "The barrier is under 3 kT from 25 °C in r²SCAN+rVV10, PBEsol and RPBE. The motion is then no longer by separate hops, and the rate is only a scale.", "r²SCAN+rVV10": "4.2e11, 6.0e11, 8.8e11, 1.1e12", "PBEsol": "3.4e11, 5.0e11, 7.7e11, 9.9e11", "RPBE": "5.2e11, 7.0e11, 9.9e11, 1.2e12", "fastest_over_slowest": "1.5, 1.4, 1.3, 1.2"}}, "routes_in_r²SCAN+rVV10": {"barrier for hopping, in the easiest direction": "Routes of this height span the whole plane. On the corrected potential one of them has 2 moves, of 1.6 and 1.6 Å, and advances by (-2.9, 0.0) Å."}, "sites_and_saddles_in_r²SCAN+rVV10": {"lowest site": {"place": "an hcp hollow (above an atom of the second layer)", "nearest_neighbours_A": "1 Al at 2.62, 2 Al at 2.63", "height_over_the_clean_slab's_outermost_atom_A": 1.99, "most_displaced_atom_of_the_slab": "Al, by 0.09 Å", "adatom's_Bader_charge_e": -0.12, "adatom's_Hirshfeld_moment_muB": 4.72, "cell's_moment_muB": 4.67, "change_in_the_work_function_eV": -0.19, "atoms_around_the_adatom_A": "Mn 0.00 0.00 0.00; Al 1.51 0.87 -1.96; Al -1.51 0.87 -1.97; Al 0.00 -1.74 -1.97; Al 0.00 3.32 -1.97; Al 2.88 -1.66 -1.97; Al -2.88 -1.66 -1.98"}, "saddle of the hop": {"energy_over_the_lowest_site_eV": 0.044, "place": "0.4 Å from an fcc hollow (above no atom of the second layer)", "nearest_neighbours_A": "2 Al at 2.59, 1 Al at 2.76", "height_over_the_clean_slab's_outermost_atom_A": 2.01, "most_displaced_atom_of_the_slab": "Al, by 0.13 Å", "adatom's_Bader_charge_e": -0.13, "adatom's_Hirshfeld_moment_muB": 4.73, "cell's_moment_muB": 4.74, "change_in_the_work_function_eV": -0.19, "adatom's_rough_share_of_the_motion_along_the_path": 0.76, "atoms_around_the_adatom_A": "Mn 0.00 0.00 0.00; Al 1.18 -1.12 -2.02; Al -0.38 1.58 -2.02; Al -1.74 -1.00 -1.89; Al 2.46 1.42 -1.93; Al -0.34 -3.52 -2.01; Al -3.22 1.47 -2.01"}, "other site 1": {"energy_over_the_lowest_site_eV": 0.035, "place": "an fcc hollow (above no atom of the second layer)", "nearest_neighbours_A": "3 Al at 2.64", "height_over_the_clean_slab's_outermost_atom_A": 2.03, "most_displaced_atom_of_the_slab": "Al, by 0.08 Å", "adatom's_Bader_charge_e": -0.12, "adatom's_Hirshfeld_moment_muB": 4.73, "cell's_moment_muB": 4.76, "change_in_the_work_function_eV": -0.2, "atoms_around_the_adatom_A": "Mn 0.00 0.00 0.00; Al -0.01 1.72 -2.00; Al 1.49 -0.87 -2.00; Al -1.50 -0.86 -2.00; Al 2.85 1.65 -2.01; Al -0.01 -3.31 -2.01; Al -2.87 1.65 -2.02"}}, "clean_surface": {"work_function_eV": {"r²SCAN+rVV10": 4.07, "PBEsol": 4.03, "RPBE": 3.89}}, "free_atom": {"moment_muB": {"r²SCAN+rVV10": 5.0, "PBEsol": 5.0, "RPBE": 5.0}}, "run_times": ["r²SCAN+rVV10 relaxation of a bulk metal in the DFT code (1 atoms): 7 s on 8 vCPUs (AMD EPYC).", "r²SCAN+rVV10 relaxation of a clean slab (64 atoms): 76 s on 16 vCPUs (AMD EPYC).", "search for sites and paths on the learned potential PET-OMat-S v1.0.0 (65 atoms): 183 s on 8 vCPUs (Intel Xeon).", "r²SCAN+rVV10 single points that steer the search in the DFT code, 5 runs (65 atoms): 11 to 15 s each on one H100.", "search for sites and paths on the learned potential PET-OMat-S v1.0.0, corrected to the DFT points so far, 2 runs (65 atoms): 194 to 267 s each on 8 vCPUs (AMD EPYC).", "r²SCAN+rVV10 points that settle a minimum, and its search for lower states, in the DFT code, 2 runs (65 atoms): 26 to 38 s each on one H100.", "r²SCAN+rVV10 points that settle a saddle, and its search for lower states, in the DFT code (65 atoms): 27 s on one H100.", "r²SCAN+rVV10 single point of a clean slab, with the search for lower states, in the DFT code (64 atoms): 18 s on one H100.", "r²SCAN+rVV10 states of a free atom in the DFT code (1 atoms): 39 s on 8 vCPUs (AMD EPYC).", "r²SCAN+rVV10 single points for the adatom's vibrations in the DFT code, 2 runs (65 atoms): 22 s each on one H100.", "PBEsol relaxation of a bulk metal in the DFT code (1 atoms): 5 s on 8 vCPUs (AMD EPYC).", "PBEsol relaxation of a clean slab, 2 runs (64 atoms): 25 to 54 s each on 16 vCPUs (AMD EPYC, Intel Xeon).", "PBEsol single point of a clean slab, with the search for lower states, in the DFT code (64 atoms): 54 s on 16 vCPUs (AMD EPYC).", "PBEsol states of a free atom in the DFT code (1 atoms): 10 s on 8 vCPUs (AMD EPYC).", "PBEsol points that settle a minimum, and its search for lower states, in the DFT code, 2 runs (65 atoms): 24 to 31 s each on one H100.", "PBEsol points that settle a saddle, and its search for lower states, in the DFT code (65 atoms): 22 s on one H100.", "RPBE relaxation of a bulk metal in the DFT code (1 atoms): 6 s on 8 vCPUs (AMD EPYC).", "RPBE relaxation of a clean slab, 2 runs (64 atoms): 21 to 111 s each on 16 vCPUs (Intel Xeon).", "RPBE single point of a clean slab, with the search for lower states, in the DFT code (64 atoms): 103 s on 16 vCPUs (Intel Xeon).", "RPBE states of a free atom in the DFT code (1 atoms): 13 s on 8 vCPUs (AMD EPYC).", "RPBE points that settle a minimum, and its search for lower states, in the DFT code, 2 runs (65 atoms): 21 to 23 s each on one H100.", "RPBE points that settle a saddle, and its search for lower states, in the DFT code (65 atoms): 24 s on one H100."]}